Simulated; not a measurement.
{"material": "amorphous Ga₀.₈Y₀.₂O₁.₅ on GaN", "family": "amorphous insulators on GaN and silicon carbide", "design": {"channel": "GaN", "host": "Ga", "guest": "Y", "share": 0.2, "nitrogen": 0}, "what": "one cell of amorphous Ga₀.₈Y₀.₂O₁.₅", "formula": "Ga37Y9O69", "method": "Quenched from the melt with the learned potential PET-MAD, which also gave the vibrations, and relaxed with its cell in r²SCAN (our DFT code). The gap with vibrations is from one snapshot, so its difference from the gap at rest is noisy. A gap is at Γ. It passes over one filled level for every 20 anions, and up to as many empty ones that are spread over fewer than ten atoms. The optical permittivity is from r²SCAN in VASP.", "check_against_measurements": {"summary": "Barriers for holes were compared with 18 photoemission values from three groups, mostly of simple oxides on GaN. A change of insulator within one group's values was 0.63 eV off, against 1.03 eV for predicting no change, but among the metal oxides alone it was hardly better than predicting no change. Barriers for electrons failed the same check (1.6 eV off, no better than no change), and oxynitrides, the interface's own dipole and the other properties are unchecked.", "properties": {"barrier for holes": {"bar": "missed, with an error in a change of 0.63 eV, where 0.5 was allowed and predicting no change gives 1.03", "least_change_taken_as_resolved": "0.65 eV"}}, "failed": {"barrier for electrons": "an error in a change of 1.63 eV, against a bar of 0.50 and 1.60 for predicting no change"}}, "known_limit": "Against 12 measured cases on GaN and SiC, ten of this method's conduction edges were within about 0.8 eV, as often high as low. MgO's was about 3 eV too low, and that of an oxide of Al and Ti 1.5 eV too high. So a change in the barrier for electrons between insulators was no better than predicting none.", "caveats": ["By our own rule, a cell is partly crystallised if its cations' strongest Bragg peak is over half a perfect crystal's. Glassy ones have 0.15 to 0.4 of it, and some lie between.", "The hybrid's gaps of these glasses can miss those of real films by about 2 eV either way. Silica's is 9.9 eV against a measured 8.9 (Afanas'ev and Stesmans, 2000), and MgO's barriers on GaN are 2.3 eV for holes and 0.1 for electrons, against a measured 1.2 and 2.8 (Supardan and colleagues, 2019)."], "quench_ps": 14.7, "partly_crystallised": false, "density_g_cm3": 5.053, "optical_permittivity_zz": 3.464, "gap_ev": {"r2scan": 3.013, "hse06": 4.133, "dielectric_dependent_pbe0": 5.25, "dielectric_dependent_pbe0_with_vibrations": 4.738}, "cations": {"Ga": {"anions_around": 4.324, "median_bond_angstrom": 1.868}, "Y": {"anions_around": 6.556, "median_bond_angstrom": 2.317}}, "largest_force_left_ev_angstrom": 0.035, "structure_from_learned_potential": {"lattice_angstrom": [[11.384, 0.0, 0.0], [0.0, 11.384, 0.0], [0.0, 0.0, 11.384]], "sites_fractional": [["Y", 0.5348, 0.9514, 0.7292], ["Ga", 0.6695, 0.7214, 0.1683], ["Ga", 0.5675, 0.618, 0.7712], ["Ga", 0.8624, 0.7565, 0.4039], ["Ga", 0.7854, 0.0475, 0.8039], ["O", 0.1164, 0.4294, 0.3407], ["O", 0.8527, 0.9767, 0.1832], ["O", 0.451, 0.2414, 0.8344], ["Ga", 0.0026, 0.9208, 0.196], ["Y", 0.3327, 0.2323, 0.6705], ["O", 0.3228, 0.384, 0.0297], ["O", 0.3638, 0.1119, 0.3667], ["Ga", 0.6297, 0.9738, 0.0277], ["O", 0.8547, 0.4972, 0.6364], ["O", 0.7591, 0.3926, 0.234], ["O", 0.4798, 0.4896, 0.8197], ["O", 0.3261, 0.8517, 0.0684], ["O", 0.4575, 0.0926, 0.5973], ["O", 0.0502, 0.0082, 0.066], ["Ga", 0.3319, 0.4687, 0.8873], ["O", 0.5148, 0.0103, 0.9194], ["Ga", 0.7279, 0.4375, 0.0775], ["Ga", 0.5669, 0.3497, 0.8225], ["Ga", 0.5902, 0.4453, 0.5639], ["O", 0.7306, 0.8922, 0.7891], ["O", 0.672, 0.3907, 0.9305], ["Y", 0.84, 0.364, 0.7997], ["O", 0.7232, 0.7757, 0.3121], ["O", 0.6624, 0.3513, 0.6925], ["Ga", 0.9462, 0.0594, 0.4779], ["O", 0.5129, 0.7221, 0.2102], ["Ga", 0.828, 0.6519, 0.6682], ["Ga", 0.5613, 0.1262, 0.2465], ["O", 0.5049, 0.8636, 0.5555], ["O", 0.9042, 0.1565, 0.8401], ["O", 0.1325, 0.7735, 0.9581], ["O", 0.4958, 0.2072, 0.1073], ["Ga", 0.2036, 0.9476, 0.6848], ["O", 0.7722, 0.7366, 0.5439], ["Ga", 0.0949, 0.4272, 0.7345], ["O", 0.922, 0.3295, 0.4172], ["Ga", 0.0266, 0.7845, 0.8369], ["O", 0.5761, 0.595, 0.614], ["Ga", 0.4276, 0.8615, 0.1928], ["Ga", 0.7493, 0.7765, 0.896], ["O", 0.3689, 0.3844, 0.2786], ["O", 0.118, 0.5167, 0.5981], ["O", 0.561, 0.4651, 0.1552], ["O", 0.6676, 0.8138, 0.0309], ["Ga", 0.8191, 0.2537, 0.3031], ["Ga", 0.2055, 0.0904, 0.326], ["O", 0.8945, 0.9183, 0.4029], ["O", 0.7087, 0.3911, 0.4646], ["O", 0.2611, 0.3059, 0.5013], ["O", 0.2883, 0.1294, 0.9999], ["O", 0.9793, 0.7584, 0.2047], ["Ga", 0.2075, 0.4533, 0.4734], ["Y", 0.3968, 0.5753, 0.2812], ["O", 0.98, 0.7102, 0.6991], ["O", 0.9524, 0.2267, 0.2159], ["O", 0.6741, 0.0965, 0.7004], ["O", 0.2483, 0.3919, 0.7742], ["O", 0.2471, 0.6403, 0.181], ["O", 0.554, 0.5433, 0.3947], ["O", 0.7666, 0.6066, 0.0993], ["Y", 0.1987, 0.9653, 0.9573], ["O", 0.9405, 0.0465, 0.6331], ["O", 0.7279, 0.6416, 0.8042], ["Ga", 0.3349, 0.7537, 0.7963], ["Ga", 0.2502, 0.7075, 0.0413], ["Ga", 0.4334, 0.985, 0.4679], ["O", 0.7475, 0.0603, 0.9673], ["O", 0.3088, 0.6297, 0.9083], ["O", 0.0812, 0.2819, 0.9968], ["O", 0.0776, 0.1387, 0.4177], ["O", 0.192, 0.2194, 0.2283], ["O", 0.146, 0.9416, 0.2866], ["Ga", 0.9211, 0.6695, 0.0805], ["Ga", 0.7614, 0.004, 0.3162], ["Ga", 0.863, 0.4628, 0.4777], ["Ga", 0.4435, 0.1443, 0.9651], ["O", 0.0232, 0.5474, 0.1052], ["O", 0.2199, 0.7539, 0.6833], ["O", 0.2732, 0.5892, 0.4215], ["Y", 0.6352, 0.1843, 0.5396], ["O", 0.5384, 0.9792, 0.1643], ["O", 0.9123, 0.5993, 0.397], ["O", 0.186, 0.1148, 0.7191], ["O", 0.8048, 0.1304, 0.4252], ["O", 0.9027, 0.7543, 0.942], ["O", 0.8616, 0.359, 0.01], ["O", 0.0788, 0.9308, 0.7956], ["Ga", 0.4447, 0.3558, 0.1369], ["Ga", 0.6227, 0.4177, 0.3157], ["Ga", 0.3946, 0.2792, 0.4032], ["Ga", 0.0086, 0.4233, 0.0059], ["O", 0.4956, 0.7564, 0.796], ["O", 0.2517, 0.9543, 0.5286], ["O", 0.0038, 0.3035, 0.6914], ["O", 0.9999, 0.4843, 0.8526], ["O", 0.0982, 0.7479, 0.4494], ["O", 0.5529, 0.2634, 0.3433], ["O", 0.3706, 0.8616, 0.3481], ["Ga", 0.1091, 0.6784, 0.5968], ["Ga", 0.2148, 0.2526, 0.0723], ["O", 0.7199, 0.1471, 0.2138], ["O", 0.3258, 0.9199, 0.7952], ["Ga", 0.0564, 0.2812, 0.3268], ["Y", 0.9033, 0.1419, 0.0539], ["Ga", 0.2152, 0.8521, 0.4087], ["Ga", 0.0251, 0.1463, 0.7237], ["Y", 0.5959, 0.7272, 0.4658], ["Y", 0.089, 0.6091, 0.2917], ["O", 0.5971, 0.0283, 0.3873], ["O", 0.4793, 0.327, 0.5508]]}, "structure_after_r2scan": {"lattice_angstrom": [[11.604, -0.293, 0.302], [-0.293, 11.39, 0.049], [0.302, 0.049, 11.163]], "sites_fractional": [["Y", 0.5371, 0.9499, 0.7252], ["Ga", 0.6668, 0.7217, 0.164], ["Ga", 0.5682, 0.6237, 0.7761], ["Ga", 0.8577, 0.7546, 0.3868], ["Ga", 0.7965, 0.0469, 0.7824], ["O", 0.1229, 0.4319, 0.3493], ["O", 0.8399, 0.9747, 0.1884], ["O", 0.4504, 0.2423, 0.8392], ["Ga", 0.9887, 0.9268, 0.2229], ["Y", 0.337, 0.2369, 0.677], ["O", 0.3253, 0.3826, 0.0343], ["O", 0.357, 0.1159, 0.3731], ["Ga", 0.6294, 0.9711, 0.0145], ["O", 0.8483, 0.4981, 0.639], ["O", 0.7651, 0.4017, 0.2319], ["O", 0.4866, 0.49, 0.8359], ["O", 0.3236, 0.8531, 0.0704], ["O", 0.4554, 0.0904, 0.6015], ["O", 0.0412, 0.0107, 0.0825], ["Ga", 0.3335, 0.471, 0.8923], ["O", 0.5126, 0.0088, 0.9167], ["Ga", 0.7319, 0.4407, 0.0732], ["Ga", 0.5693, 0.3519, 0.8314], ["Ga", 0.5944, 0.4389, 0.5755], ["O", 0.7315, 0.8926, 0.7812], ["O", 0.6835, 0.3949, 0.9236], ["Y", 0.8455, 0.3618, 0.7973], ["O", 0.7183, 0.7765, 0.3094], ["O", 0.6599, 0.3418, 0.6925], ["Ga", 0.9345, 0.0506, 0.4775], ["O", 0.5095, 0.7256, 0.1989], ["Ga", 0.8278, 0.6556, 0.661], ["Ga", 0.5582, 0.1363, 0.2368], ["O", 0.5044, 0.8655, 0.5492], ["O", 0.9089, 0.1614, 0.838], ["O", 0.1231, 0.7613, 0.9781], ["O", 0.4888, 0.2066, 0.1039], ["Ga", 0.2058, 0.9578, 0.6931], ["O", 0.7717, 0.7386, 0.5378], ["Ga", 0.1054, 0.4262, 0.7364], ["O", 0.915, 0.3293, 0.4174], ["Ga", 0.047, 0.7662, 0.8306], ["O", 0.5778, 0.5883, 0.6173], ["Ga", 0.4298, 0.8627, 0.187], ["Ga", 0.7626, 0.7821, 0.8898], ["O", 0.3716, 0.385, 0.2808], ["O", 0.1182, 0.5136, 0.596], ["O", 0.5705, 0.4587, 0.1458], ["O", 0.67, 0.8142, 0.0236], ["Ga", 0.8213, 0.2641, 0.2958], ["Ga", 0.2028, 0.0957, 0.3323], ["O", 0.9312, 0.9078, 0.3947], ["O", 0.704, 0.3933, 0.462], ["O", 0.2627, 0.3056, 0.5089], ["O", 0.2808, 0.1253, 0.9998], ["O", 0.9647, 0.759, 0.2148], ["Ga", 0.2187, 0.4538, 0.4773], ["Y", 0.3983, 0.5767, 0.2844], ["O", 0.9771, 0.7138, 0.6883], ["O", 0.9562, 0.233, 0.213], ["O", 0.6792, 0.0931, 0.6898], ["O", 0.2542, 0.3961, 0.7756], ["O", 0.2449, 0.6406, 0.1963], ["O", 0.5635, 0.5537, 0.3777], ["O", 0.767, 0.6111, 0.0965], ["Y", 0.1858, 0.9559, 0.9762], ["O", 0.929, 0.0468, 0.64], ["O", 0.7248, 0.648, 0.8015], ["Ga", 0.331, 0.7523, 0.7975], ["Ga", 0.2469, 0.7058, 0.051], ["Ga", 0.4279, 0.9834, 0.4689], ["O", 0.7514, 0.0585, 0.9565], ["O", 0.3101, 0.6291, 0.9181], ["O", 0.0875, 0.2896, 0.9939], ["O", 0.0692, 0.1391, 0.4229], ["O", 0.1899, 0.2228, 0.2313], ["O", 0.152, 0.9461, 0.286], ["Ga", 0.9226, 0.6759, 0.0781], ["Ga", 0.7376, 0.0186, 0.3045], ["Ga", 0.8565, 0.4612, 0.4788], ["Ga", 0.4365, 0.1353, 0.9655], ["O", 0.0133, 0.5496, 0.1053], ["O", 0.1941, 0.7261, 0.7227], ["O", 0.3153, 0.5813, 0.453], ["Y", 0.6295, 0.1849, 0.5376], ["O", 0.5432, 0.9836, 0.1591], ["O", 0.9051, 0.598, 0.396], ["O", 0.1822, 0.1198, 0.7114], ["O", 0.8009, 0.1176, 0.423], ["O", 0.9087, 0.7526, 0.9333], ["O", 0.8619, 0.3541, 0.0079], ["O", 0.084, 0.9249, 0.8057], ["Ga", 0.4457, 0.3562, 0.1351], ["Ga", 0.6253, 0.424, 0.3114], ["Ga", 0.395, 0.2808, 0.4062], ["Ga", 0.0078, 0.4224, 0.0066], ["O", 0.4888, 0.7554, 0.7864], ["O", 0.2523, 0.9396, 0.535], ["O", 0.0123, 0.3071, 0.682], ["O", 0.0062, 0.4855, 0.8509], ["O", 0.1193, 0.7279, 0.4418], ["O", 0.5508, 0.2693, 0.3375], ["O", 0.3714, 0.8682, 0.3446], ["Ga", 0.1103, 0.6728, 0.5965], ["Ga", 0.2118, 0.2522, 0.0705], ["O", 0.7202, 0.1606, 0.2065], ["O", 0.3229, 0.9168, 0.7944], ["Ga", 0.0555, 0.282, 0.3311], ["Y", 0.9, 0.1384, 0.0516], ["Ga", 0.2166, 0.8528, 0.4006], ["Ga", 0.0272, 0.152, 0.7161], ["Y", 0.5945, 0.7231, 0.4709], ["Y", 0.0737, 0.6007, 0.2873], ["O", 0.5856, 0.0397, 0.38], ["O", 0.4787, 0.326, 0.5528]]}, "run_times": ["r²SCAN and HSE06 on the channel's crystal in our DFT code (4 atoms): 11 s on 16 vCPUs (Intel Xeon).", "melt, quench and vibrations of the glass with PET-MAD, 6 runs (115 atoms): 2,628 to 3,649 s each on 4 vCPUs (AMD EPYC).", "r²SCAN relaxation of the glass in our DFT code, 6 runs (115 atoms): 201 to 495 s each on 16 vCPUs (AMD EPYC).", "levels of the glass in our DFT code, once with HSE06 and twice with dielectric-dependent PBE0, 6 runs (115 atoms): 337 to 720 s each on 16 vCPUs (AMD EPYC, Intel Xeon).", "melt and quench of the insulator on the channel with PET-MAD, 10 runs (302 atoms): 763 to 1,830 s each on 16 vCPUs (AMD EPYC, Intel Xeon).", "r²SCAN relaxation of the stack in our DFT code, 10 runs (392 atoms): 367 to 997 s each on 16 vCPUs (Intel Xeon)."]}